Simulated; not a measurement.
{"formula": "AlSb", "space_group": "F-43m", "property": "lattice thermal conductivity", "of": {"temperature_K": 300}, "method": {"name": "the phonons' Boltzmann equation with three-phonon, four-phonon and isotope scattering, and wave-like tunnelling between branches, on forces from r²SCAN+rVV10", "program": "The DFT code, phono3py 4.13 and FourPhonon 1.3, with our own scripts for the force constants", "known_error": "In our test of r²SCAN near 300 K on 44 crystals that are bonded in three dimensions, it lay typically 13% above single crystals' measured values and 50% above polycrystals', and one in ten was off by a factor of 2."}, "notes": ["The conductivity is a mean over directions, for the perfect lattice as it is at 0 K, whether or not that survives to this temperature.", "The force constants were fitted to the forces in 76 randomly displaced supercells, with Born charges found by perturbation theory with r²SCAN.", "The strongest bonds set the cubic forces' share, which says little of a loosely held atom.", "The carriers' medians are weighted by the heat that each mode carries, and that of the free path needn't be the product of the other two. These medians follow whichever modes still carry the heat, so more scattering can raise them.", "Branches are counted from the lowest at each wavevector.", "The phonons' mesh has 9,261 wavevectors, and a listed mode's share of the heat is that of all its equivalent wavevectors together. The modes nearest Γ also stand for the longer waves that the mesh misses, so their shares, and those of the lowest frequencies, depend on the mesh. The four-phonon rates are sampled at random, so the lifetime and share of a mode that is scattered mostly that way can be far off.", "Tunnelling between branches is in the conductivity, and is left out of the shares of the heat and of the medians. Tunnelling isn't calculated again for any figure in grains, with one isotope or without four-phonon scattering.", "The grains' walls are taken to scatter every phonon.", "Wavevectors q are in the reciprocal axes of the conventional cell.", "The values leave out spin–orbit coupling.", "The remaining notes are on the crystal's structure and ground state.", "The gap in r²SCAN+rVV10 is typically 20 to 30% too narrow, by our tests.", "With spin–orbit coupling a gap in r²SCAN+rVV10 is usually too narrow, so it needn't be nearer the real one than the gap without."], "caution": "Some of these results are doubtful; see the notes after them.", "values": {"conductivity_W_per_m_K": 56, "isotopically_pure_conductivity_W_per_m_K": 59, "conductivity_in_100_nm_grains_W_per_m_K": 17, "lattice_thermal_diffusivity_mm2_per_s": 44, "isochoric_heat_capacity_MJ_per_m3_K": 1.29, "heat_carriers": {"median_free_path_nm": 320, "median_speed_km_per_s": 2.5, "median_lifetime_ps": 110, "percent_of_heat_capacity_that_carries_half_the_heat": 2.6}, "frequency_below_which_heat_is_carried_cm-1": {"50%": 59, "90%": 100}, "percent_of_heat_by_frequency_cm-1": {"0 to 20": 7, "20 to 40": 23, "40 to 60": 20, "60 to 80": 20, "80 to 100": 19, "100 to 120": 5, "over 120": 4}, "percent_of_heat_by_branch": {"1": 25, "2": 37, "3": 35, "4": 0, "5": 0, "6": 2}, "modes_that_carry_the_most_heat": [{"branch": 3, "at": "q = (2/21, 2/21, 0)", "equivalent_wavevectors": 12, "frequency_cm-1": 36, "speed_km_per_s": 4.7, "lifetime_ps": 620, "percent_of_heat": 3.1}, {"branch": 3, "at": "q = (1/21, 1/21, 1/21)", "equivalent_wavevectors": 8, "frequency_cm-1": 23, "speed_km_per_s": 5.2, "lifetime_ps": 550, "percent_of_heat": 2.9}, {"branch": 3, "at": "q = (1/7, 1/21, 1/21)", "equivalent_wavevectors": 24, "frequency_cm-1": 41, "speed_km_per_s": 4.7, "lifetime_ps": 280, "percent_of_heat": 2.7}, {"branch": 2, "at": "q = (1/21, 1/21, 1/21)", "equivalent_wavevectors": 8, "frequency_cm-1": 11, "speed_km_per_s": 2.4, "lifetime_ps": 2000, "percent_of_heat": 2.4}, {"branch": 1, "at": "q = (1/21, 1/21, 1/21)", "equivalent_wavevectors": 8, "frequency_cm-1": 11, "speed_km_per_s": 2.4, "lifetime_ps": 2000, "percent_of_heat": 2.4}, {"branch": 3, "at": "q = (2/21, 0, 0)", "equivalent_wavevectors": 6, "frequency_cm-1": 23, "speed_km_per_s": 4.5, "lifetime_ps": 720, "percent_of_heat": 2.0}, {"branch": 2, "at": "q = (1/7, 1/7, 1/21)", "equivalent_wavevectors": 24, "frequency_cm-1": 32, "speed_km_per_s": 3.0, "lifetime_ps": 390, "percent_of_heat": 1.3}, {"branch": 2, "at": "q = (1/7, 1/21, 1/21)", "equivalent_wavevectors": 24, "frequency_cm-1": 24, "speed_km_per_s": 2.6, "lifetime_ps": 440, "percent_of_heat": 1.3}], "heat_capacity_weighted_anharmonic_linewidth_percent_of_frequency": 0.18, "cubic_forces_at_classical_thermal_displacements_percent_of_harmonic": 17, "four_phonon_percent_of_heat_carrying_phonons_scattering": 21, "tunnelling_percent_of_conductivity": 1}, "measured": ["The measured thermal conductivity of the lattice is 56 W/(m K), at 300 K (quoted by Toher et al., arXiv:1407.7789, 2014).", "Defects scatter too, so a real sample's value tends to lie below a perfect crystal's.", "Measured: thermal conductivity 57 W/(m K) (300 K, handbook value).", "Measured: thermal conductivity 0.6 W/(cm K) (298 K, lattice part).", "Measured: thermal conductivity 0.56 W/(cm K)."], "structure": {"cell": {"a": 6.159}, "sites": [["Al", "4a", 0, 0, 0], ["Sb", "4c", 0.25, 0.25, 0.25]], "relaxed_in": "r²SCAN+rVV10", "starting_structure": "a measured one from the Crystallography Open Database"}, "ground_state": {"method": "r²SCAN+rVV10", "program": "dft", "energy_above_hull_meV_per_atom": 0, "magnetic_order": "none"}, "notes_on_the_results": {"notes": ["The conductivity would be 88% higher without four-phonon scattering, and 2% higher in the relaxation-time approximation. The rise without four-phonon scattering is more than those collisions' share suggests, partly since it rests on modes with little other scattering, which are sampled coarsely.", "Our own correction for the longest sound waves, which phono3py's mesh samples poorly, gives 6% of the conductivity.", "A separate calculation of its harmonic spectrum, by frozen waves, found no imaginary mode at its own wavevectors."]}, "run_times": {"this_property": ["Drawing of randomly displaced supercells: 1 s on 4 vCPUs (AMD EPYC).", "r²SCAN+rVV10 single point, 46 runs: from 12 s (24 atoms, 12 k-points) to 39 s (30 atoms, 3×3×3 k-mesh) on 16 vCPUs, summing to 16 min.", "r²SCAN+rVV10 single point, 34 runs: from 19 s (16 atoms, 12 k-points) to 41 s (26 atoms, 9 k-points) on 4 vCPUs (AMD EPYC), summing to 16 min.", "r²SCAN DFPT permittivity and Born charges with their ground state (2 atoms, 6×6×6 k-mesh, 8×8×8 k-mesh for the field's response in a reduced basis): 19 s on 4 vCPUs (Intel Xeon).", "phono3py and FourPhonon, phonon Boltzmann transport with three-phonon scattering and randomly sampled four-phonon processes, after a fit of force constants to given forces (2 atoms, 9,261 three-phonon q-points): 94 s on 16 vCPUs (Intel Xeon).", "Together these used 5.8 vCPU-hours."]}}